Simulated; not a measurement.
{"formula": "TiTa4S10", "space_group": "R3m", "property": "relaxed structure and formation energy", "method": {"name": "r²SCAN+rVV10", "program": "dft", "known_error": "On layered crystals in our tests, it missed measured formation enthalpies by 0.08 eV per atom and volumes by 1.9% on average. Its competing phases and elements may have used any of our builds. Put on one zero, their energies agreed within 0.13 meV per atom in nine of ten, but about one magnetic run in fifty ended in another state."}, "notes": ["The values with spin–orbit coupling rest on a further run, with no atom moved and the spins started along c. All the others leave it out.", "The hull is built from a list of measured and predicted phases of these elements, in the same method. Most of those were relaxed by a learned potential and then loosely by DFT, which in a few left the potential's cell as it was.", "In our tests the cohesive energies of 22 transition metals missed by 0.4 eV per atom on average, and a compound carries its elements' errors in proportion.", "The states at the Fermi level are averaged over about 0.1 eV.", "A label such as Ta1 counts that element's sites, in the structure's order.", "The formation energy is relative to ω-Ti (lower in r²SCAN+rVV10 than its usual form), bcc Ta and orthorhombic S₈.", "Our list of phases has no other structure of this formula, so none was compared.", "The magnetic orders were compared without spin–orbit coupling, which is strong on Ta, and can change which is lowest."], "caution": "Some of these results are doubtful; see the notes after them.", "structure": {"cell": {"a": 3.328, "c": 91.934}, "sites": [["Ti", "3a", 0, 0, 0], ["Ta", "3a", 0, 0, 0.2001], ["Ta", "3a", 0, 0, 0.3997], ["Ta", "3a", 0, 0, 0.6004], ["Ta", "3a", 0, 0, 0.7999], ["S", "3a", 0, 0, 0.0495], ["S", "3a", 0, 0, 0.0833], ["S", "3a", 0, 0, 0.2501], ["S", "3a", 0, 0, 0.284], ["S", "3a", 0, 0, 0.4497], ["S", "3a", 0, 0, 0.4835], ["S", "3a", 0, 0, 0.6504], ["S", "3a", 0, 0, 0.683], ["S", "3a", 0, 0, 0.8499], ["S", "3a", 0, 0, 0.8838]], "relaxed_in": "r²SCAN+rVV10", "before_relaxation": {"source": "a calculated one, made by putting other elements into a structure from the Materials Project or the Crystallography Open Database and relaxing it with the learned potential PET-OMat", "space_group": "R3m", "cell": {"a": 3.348, "c": 111.559}, "sites": [["Ti", "3a", 0, 0, 0], ["Ta", "3a", 0, 0, 0.1967], ["Ta", "3a", 0, 0, 0.3955], ["Ta", "3a", 0, 0, 0.5954], ["Ta", "3a", 0, 0, 0.7965], ["S", "3a", 0, 0, 0.0482], ["S", "3a", 0, 0, 0.0762], ["S", "3a", 0, 0, 0.248], ["S", "3a", 0, 0, 0.276], ["S", "3a", 0, 0, 0.4492], ["S", "3a", 0, 0, 0.4772], ["S", "3a", 0, 0, 0.6532], ["S", "3a", 0, 0, 0.6802], ["S", "3a", 0, 0, 0.8493], ["S", "3a", 0, 0, 0.8773]]}}, "values": {"formation_energy_eV_per_atom": -1.236, "energy_above_hull_meV_per_atom": 36, "cohesive_energy_eV_per_atom": 5.84, "band_gap_eV": 0.0, "states_at_fermi_level_per_eV_per_atom": 0.55, "unenhanced_sommerfeld_coefficient_mJ_per_K2_per_mol_of_atoms": 1.3, "density_g_per_cm3": 6.17, "volume_Å3_per_atom": 19.59, "magnetic_order": "ferromagnetic", "kind_of_order_is_decided_in_this_method": false, "net_moment_μB_per_formula_unit": 2.68, "formation_energy_with_spin_orbit_eV_per_atom": -1.233, "band_gap_with_spin_orbit_eV": 0.0, "states_at_fermi_level_with_spin_orbit_per_eV_per_atom": 0.52, "dimensions_of_bonding": 2, "is_polar": true, "nearest_neighbours_Å": {"Ti–S": 2.43, "Ta–S": 2.47}, "neighbours": {"Ti": "6 S (3 at 2.43 and 3 at 2.44 Å) and 6 Ti at 3.33 Å [TiS₆ trigonal prism]", "Ta1, Ta2, Ta3 and Ta4": "6 S at 2.47 Å and 6 Ta at 3.33 Å [TaS₆ trigonal prism]", "S1, S2, S3, S4, S5, S6, S9 and S10": "3 Ta at 2.47 Å", "S7 and S8": "3 Ti at 2.43 to 2.44 Å"}, "lowest_mixture_of_other_formulas": [{"formula": "TaS2", "space_group": "P6_3/mmc", "share_of_atoms": 0.7, "formation_energy_eV_per_atom": -1.209, "structure_is_from": "the Materials Project"}, {"formula": "Ti2TaS6", "space_group": "P-31m", "share_of_atoms": 0.3, "formation_energy_eV_per_atom": -1.421, "structure_is_by_analogy": true}], "energy_above_that_mixture_meV_per_atom": 36}, "measured": ["Measured on Ti0.2Ta0.8S2 (alloy): Sommerfeld coefficient 0.333 mJ/(K²·mol of atoms) (linear fit, low-temperature points deviate upward, low-temperature heat capacity).", "Measured on Ti0.2Ta0.8S2 (alloy): band gap 0 eV (a metal, no gap)."], "notes_on_the_results": {"notes": ["DFT reaches this structure both by itself and after a learned potential has taken the relaxation's first steps. No distortion of lower symmetry was looked for, except any that an order of spins or orbitals brings, so the crystal may be unstable against one.", "The crystal's relaxation moved far from the starting structure.", "Through its 6 S, Ti shares edges with 6 Ti. Through its 6 S, each Ta shares edges with 6 Ta.", "The strongest bonds, judged by their lengths, form layers, and the shortest contact between those is S–S at 3.59 Å.", "The magnetic order is undecided, since the lowest states are too close to rank with confidence. DFT often gives a metal weak moments that the real one lacks, so this one's may not be real."]}, "run_times": {"relaxation_and_ground_state": ["The learned potential PET-MAD, first guess at the structure, which DFT may not use (15 atoms): 10 s on 4 vCPUs (AMD EPYC).", "r²SCAN+rVV10 single point, 3 runs (15 atoms): from 12 s (169 k-points, light settings) to 24 s (49 k-points, spin-polarised) on 4 vCPUs (AMD EPYC), summing to 60 s.", "r²SCAN+rVV10 single point, 49 runs (spin-polarised, light settings): from 10 s (15 atoms, 100 k-points) to 2.0 min (30 atoms, 196 k-points) on 16 vCPUs, summing to 41 min.", "r²SCAN+rVV10 relaxation, 7 runs (spin-polarised): from 11 s (15 atoms, 64 k-points, 2 steps) to 68 s (30 atoms, 256 k-points, 4 steps) on 16 vCPUs (AMD EPYC), summing to 4.4 min.", "r²SCAN+rVV10 single point with band energies, 3 runs (15 atoms, 512 k-points, spin-polarised): from 36 s (bands at 26 k-points) to 58 s (bands at 88 k-points) on 16 vCPUs (AMD EPYC), summing to 2.2 min.", "r²SCAN+rVV10 single point with density of states (15 atoms, 100 k-points, 800-point k-mesh for the density of states, spin-polarised): 26 s on 16 vCPUs (AMD EPYC).", "r²SCAN+rVV10+SOC single point with density of states (15 atoms, 100 k-points, 800-point k-mesh for the density of states): 74 s on 16 vCPUs (AMD EPYC).", "Together these used 13 vCPU-hours."]}}